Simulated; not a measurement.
{"formula": "AlAs", "space_group": "F-43m", "property": "relaxed structure and ground state", "method": {"name": "LAK", "program": "VASP 6.6.1", "in_general": "The crystal is relaxed with density functional theory in VASP, a plane-wave PAW code, using LAK, a meta-GGA functional, with spin. DFT starts from a learned potential's guess (PET-MAD or PET-OMat) where that lies near the starting structure, and from the starting structure too where the guess goes far. A few collinear magnetic orders are tried wherever a moment survives, and the relaxation keeps the starting symmetry unless such an order lowers it. All this is at 0 K, for perfectly ordered crystals, without zero-point energy, spin–orbit coupling, a Hubbard U or long-range dispersion forces. VASP gives the energies, forces and stresses, and our own optimiser moves the atoms and the cell, with the stress corrected for the finite cutoff."}, "structure": {"cell": {"a": 5.732}, "sites": [["Al", "4a", 0, 0, 0], ["As", "4c", 0.25, 0.25, 0.25]], "relaxed_in": "LAK", "starting_structure": "a measured one from the Crystallography Open Database", "before_relaxation": {"space_group": "F-43m", "cell": {"a": 5.661}, "sites": [["Al", "4a", 0, 0, 0], ["As", "4c", 0.25, 0.25, 0.25]]}}, "values": {"volume_Å3_per_atom": 23.54, "density_g_per_cm3": 3.59, "formation_energy_eV_per_atom": -0.585, "band_gap_eV": 2.19, "least_direct_gap_eV": 2.86, "magnetic_order": "none"}, "measured": ["Measured at an unlisted temperature: a = 5.661 Å (Leszczynski et al., Crystal Research and Technology 27, 97, 1992; COD 1540257). The relaxed volume is 3.8% larger."], "notes_on_the_results": {"notes": ["Relaxed AlAs: space group F-43m, 2 atoms in the primitive cell, 23.54 Å³ per atom, 3.59 g/cm³", "Neighbours: Al has 4 As at 2.48 Å [AlAs₄ tetrahedron]. As has 4 Al at 2.48 Å.", "Formation energy: −0.585 eV per atom, from fcc Al (space group Fm-3m) and grey As (space group R-3m).", "Magnetism: no moments survive from a start with parallel spins.", "Band gap (LAK): 2.19 eV, indirect, from Γ to X. The least direct gap is 2.86 eV, at Γ."]}, "run_times": {"this_calculation": ["VASP, LAK single point, 2 runs (2 atoms): 20 s (5×5×5 k-mesh, spin-polarised, light settings) and 21 s (432 k-points) on 4 vCPUs (AMD EPYC).", "The learned potential PET-OMat, finite-difference Hessian to precondition DFT's relaxation (2 atoms): 10 s on 4 vCPUs (AMD EPYC).", "VASP, LAK relaxation (2 atoms, 5×5×5 k-mesh, 3 steps): 44 s on 4 vCPUs (AMD EPYC).", "VASP, LAK single point with band energies (2 atoms, 6×6×6 k-mesh, bands at 74 k-points): 65 s on 4 vCPUs (AMD EPYC).", "Together these used 11 vCPU-minutes."]}}